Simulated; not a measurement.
{"formula": "SrPdO3", "space_group": "C222_1", "property": "orbital make-up of the electronic states", "method": {"name": "r²SCAN, with Löwdin's projections of the states", "program": "our DFT code", "known_error": "In our tests on 61 crystals, our DFT code and VASP agreed within 0.05 eV on a centre and 1 point on a share nine times in ten, but another choice of orbitals often changes a share by 10 to 60% of itself, and typically moves a centre by 0.1 eV, or by 0.3 for an early metal's d and 0.7 for a metal's p."}, "notes": ["Our DFT code projects the states on free atoms' orbitals, made orthogonal by Löwdin's method, and our own script averages over energy, so counts and shares are approximate.", "A shell's centre is the mean energy of the middle 80% of its filled states, over all its element's atoms, and its marks are the means around their 10% and 90% points. Its count includes its share of the bonds, so a formally empty shell has one too.", "What a shell has below the lowest energy that is counted, as in the 2s bands of N, O and F, is left out, so its count can be short.", "Energies are from the valence-band top, and states are counted down to −12 eV. A shell may have gaps between its marks, so its centre is a mean and needn't be a level. Weight in a distant band can pull a mark far out, and the centre too.", "The shares of the highest filled and the lowest empty state are means over any states that are degenerate with them. Those within 0.3 eV can differ, since a flatter band nearby can outweigh that state.", "The rest of the states lies in shells that aren't named, such as most elements' outer s, or in no orbital, as between the atoms. Most metals' empty p shells aren't projected on, so their neighbours' counts and shares take in part of that weight.", "The empty d shell of Sr is projected on for the shares, and not for the counts.", "The d shell of Sr is wide enough to take in part of the neighbours' states, so its weight in the filled states can be too high.", "The remaining notes are on the crystal's structure and ground state.", "In our tests on compounds of Rh, Ir, Pd, Pt or Au with oxygen or a halogen, the gap in r²SCAN was typically 30 to 50% narrower than HSE06's, which may itself be too wide."], "values": {"filled_shells": {"Pd 4d": {"electrons_per_atom": 7.9, "centre_eV": -3.83, "lower_mark_eV": -6.1, "upper_mark_eV": -0.5}, "O 2p": {"electrons_per_atom": 5.0, "centre_eV": -2.56, "lower_mark_eV": -5.6, "upper_mark_eV": -0.5}}, "shares_within_0.3_eV_of_the_valence_band_top_percent": {"O 2p": 60, "Pd 4d": 34, "Sr 4d": 3, "the rest": 3}, "shares_within_0.3_eV_of_the_conduction_band_bottom_percent": {"O 2p": 46, "Pd 4d": 44, "Sr 4d": 3, "the rest": 8}, "shares_of_the_highest_filled_state_percent": {"O 2p": 64, "Pd 4d": 32, "Sr 4d": 1, "the rest": 2}, "shares_of_the_lowest_empty_state_percent": {"Pd 4d": 45, "O 2p": 40, "Sr 4d": 4, "the rest": 10}}, "structure": {"cell": {"a": 5.618, "b": 9.563, "c": 9.664}, "sites": [["Sr", "4a", 0.0454, 0, 0], ["Sr", "4b", 0, 0.3502, 0.25], ["Pd", "8c", 0.0387, 0.3295, 0.8871], ["O", "4a", 0.6129, 0, 0], ["O", "4b", 0, 0.828, 0.25], ["O", "8c", 0.1458, 0.2455, 0.4593], ["O", "8c", 0.2271, 0.4072, 0.7217]], "relaxed_in": "r²SCAN", "starting_structure": "a calculated one from the Open Quantum Materials Database"}, "ground_state": {"method": "r²SCAN", "program": "our DFT code", "energy_above_hull_meV_per_atom": 9, "magnetic_order": "none"}, "run_times": {"this_property": ["Our DFT code, r²SCAN single point with density of states, 2 runs (20 atoms, 75 k-points, 864-point k-mesh for the density of states): 71 to 98 s each on 16 vCPUs (AMD EPYC).", "Of these, the runs added for the analysis of the shells (methods run: r²SCAN) used 19 vCPU-minutes.", "Of these, the runs added for the analysis of the band edges (methods run: r²SCAN) used 26 vCPU-minutes.", "A calculation may also rest on runs that weren't added for it."]}}